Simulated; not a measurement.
{"formula": "C14H13N5O5", "space_group": "P-1", "property": "point defect", "of": {"defect": "C vacancy", "site": ["C", "2i", 0.1638, 0.5025, 0.2333]}, "method": {"name": "r²SCAN+rVV10 supercell at one k-point, searched from several starting structures in PBEsol, corrected for its size, and set against HSE06's band edges", "program": "VASP 6.6.1, with our DFT code for the band edges and the permittivity, and pydefect 0.10.1 for the correction"}, "caution": "Some of these results are doubtful; see the notes after them.", "structure": {"cell": {"a": 5.814, "b": 7.672, "c": 16.149, "alpha": 82.38, "beta": 81.01, "gamma": 86.44}, "sites": [["C", "2i", 0.0386, 0.4538, 0.1149], ["C", "2i", 0.0309, 0.4839, 0.807], ["C", "2i", 0.0707, 0.2212, 0.5222], ["C", "2i", 0.1015, 0.9716, 0.1008], ["C", "2i", 0.1086, 0.0574, 0.2458], ["C", "2i", 0.1638, 0.5025, 0.2333], ["C", "2i", 0.2074, 0.5481, 0.312], ["C", "2i", 0.2184, 0.9768, 0.1768], ["C", "2i", 0.2306, 0.6957, 0.5524], ["C", "2i", 0.2702, 0.4042, 0.1132], ["C", "2i", 0.2946, 0.6253, 0.4679], ["C", "2i", 0.4195, 0.9938, 0.319], ["C", "2i", 0.4413, 0.9012, 0.1822], ["C", "2i", 0.458, 0.0918, 0.7459], ["H", "2i", 0.0645, 0.8803, 0.7543], ["H", "2i", 0.0425, 0.9307, 0.9016], ["H", "2i", 0.0679, 0.5584, 0.9327], ["H", "2i", 0.071, 0.1539, 0.3956], ["H", "2i", 0.0316, 0.8422, 0.1014], ["H", "2i", 0.225, -0.0063, 0.0426], ["H", "2i", 0.2029, 0.4383, 0.7813], ["H", "2i", 0.2862, 0.1503, 0.7392], ["H", "2i", 0.3245, 0.4825, 0.4751], ["H", "2i", 0.3726, 0.5014, 0.3328], ["H", "2i", 0.4523, 0.6858, 0.4325], ["H", "2i", 0.4933, 0.0059, 0.3755], ["H", "2i", 0.4667, 0.1624, 0.8703], ["O", "2i", 0.255, 0.1566, 0.5399], ["O", "2i", 0.3491, 0.4315, 0.1845], ["O", "2i", 0.3592, 0.322, 0.9832], ["O", "2i", 0.3431, 0.6752, 0.6106], ["O", "2i", 0.381, 0.7292, 0.931], ["N", "2i", 0.0202, 0.7852, 0.5514], ["N", "2i", 0.0481, 0.6409, 0.3539], ["N", "2i", 0.0901, 0.6784, 0.4281], ["N", "2i", 0.2063, 0.0664, 0.3147], ["N", "2i", 0.4264, 0.3278, 0.0521]], "relaxed_in": "r²SCAN+rVV10", "starting_structure": "a measured one from the Crystallography Open Database"}, "values": {"host_band_gap_eV": 2.57, "stable_charges": [0], "transition_levels": [], "formation_energy_with_fermi_level_at_valence_band_top_eV": {"0": -0.24, "-1": 2.4}, "formation_energy_with_fermi_level_in_mid_gap_eV": -0.24, "growth_for_these_energies": {"chemical_potentials_from_elements_at_0_K_eV": {"C": 0.0}, "in_equilibrium_with": ["the phases into which the crystal would decompose, in its place", "elemental C", "solid C₃H₃O₃N₃ from the Materials Project", "solid NH₄CH₂O₂N from the Materials Project", "solid NH₄HCO₃ from the Materials Project"]}}, "ground_state": {"method": "r²SCAN+rVV10", "program": "our DFT code", "energy_above_hull_meV_per_atom": 346, "magnetic_order": "none"}, "notes_on_the_results": {"notes": ["Its formation energy is below zero at every Fermi level, so either the crystal takes up this defect in bulk, or a competing phase that would limit it isn't listed.", "Charges from +2 to −2 were calculated, in a supercell of 148 atoms whose images lie 9.3 Å apart. There, at one mean-value k-point, away from Γ, VASP relaxed 16 defect structures with PBEsol, and then, with r²SCAN+rVV10, the best at each charge that the defect held. A relaxation stops, often at its first step in the second functional, once it is predicted to gain under 4 meV more in the first or 8 meV in the second, and that gain is counted. One that runs out of steps may have up to 50 meV left. The size correction (after Kumagai and Oba) uses a static permittivity of 2.7 to 6.2 by axis. Of the 14 sites that C has, only three were calculated.", "Aligned by the mean electrostatic potential, HSE06's valence-band top lies 0.33 eV below r²SCAN+rVV10's, and its conduction-band bottom 0.33 eV above r²SCAN+rVV10's, whose gap is 1.91 eV with the supercell's settings. Unless it is said below, a deep level stays put while those edges move, so its depth changes by that edge's shift.", "The defect is neutral at every Fermi level, with no level in the gap. No negative state was found to be stable in the gap (though the crossing (0/−1) lies only 0.06 eV inside the conduction band).", "At a charge of 0, one O atom nearby moves 1.1 Å away from the site, and then has 1 C at 1.20 Å, and two C have formed a bond of 1.43 Å.", "By these energies the crystal can't form from H₂, N₂ and O₂ at 1000 K and 1 bar (−0.71 eV for H, −1.03 eV for N and −1.10 eV for O), so, of the growths that its competing phases allow, the one that needs the least of those gases is taken, whether or not it is the best. These energies put the crystal 345 meV per atom above its competing phases of other formulas, so it is taken as level with them, which narrows the chemical potentials' range or fixes them.", "It didn't settle on every site, so a lower one may have been missed.", "With the Fermi level at the valence-band top, the formation energy is 5.94 eV at a charge of −2. By these runs that charge is never stable, and in a larger cell the defect may not keep it.", "No growth is in equilibrium with so unstable a crystal. Its own atoms' chemical potentials are on average 0.35 eV higher than those that are used, and one element's may be many times that, which would shift the formation energies, but not the levels.", "At a charge of −1, where it isn't stable, the last carriers may be the band's own, which only so small a cell holds near the defect. Only the nearest neighbours are listed, so longer bonds may be left out. HSE06 often makes so wide a gap too narrow, by a few tenths of an eV or, in the widest, by over 2 eV, so levels may lie further from one edge or both than is given, and one just inside the true gap may be missed. The edges' error also passes into the formation energies of charged states, and of those with a shallow or localised carrier.", "The remaining notes are on the crystal's structure and ground state.", "Its volume ends 5% smaller than in the measured structure from which it began. The calculation leaves out thermal and zero-point expansion.", "In our tests on crystals of molecules, so narrow a gap in r²SCAN+rVV10 was typically 25 to 40% narrower than HSE06's, which may itself be too narrow."], "on_the_method": {"known_error": "This sort of defect wasn't checked systematically, but donors' levels deeper than 0.1 eV were 0.4 eV from measured ones on average, and anion vacancies' 0.6 eV; formation energies were 0.5 eV off for Schottky and Frenkel pairs, nearly all in halides, and a like calculation of neutral oxygen vacancies was 0.8 eV off."}}, "run_times": {"this_property": ["Our DFT code, r²SCAN single point, 2 runs (74 atoms): 9 s (18 k-points) and 33 s (60 k-points) on 16 vCPUs (AMD EPYC).", "Our DFT code, r²SCAN single point with band energies, 3 runs (74 atoms): from 17 s (32 k-points, bands at 4 k-points) to 26 s (18 k-points, bands at 72 k-points) on 16 vCPUs (AMD EPYC), summing to 65 s.", "Our DFT code, HSE06 single point with band energies (74 atoms, 18 k-points, bands at 3 k-points): 6.3 min on 32 vCPUs (AMD EPYC).", "Our DFT code, r²SCAN DFPT Γ-point phonons, permittivity and Born charges with their ground state (74 atoms, 24 k-points, further k-points of its own for the field's response): 3.7 min on 16 vCPUs (AMD EPYC).", "pydefect, finite-size charge corrections, 17 runs: 2 to 4 s each on 4 vCPUs, summing to 53 s.", "Its runs, timed or not, include those on the perfect crystal, and any on an element, but not those behind its hull of competing phases."]}}